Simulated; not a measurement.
{"formula": "Zr8In2C3N3", "space_group": "P-3m1", "property": "orbital make-up of the electronic states", "method": {"name": "r²SCAN, with Löwdin's projections of the states", "program": "our DFT code", "known_error": "In our tests on 61 crystals, our DFT code and VASP agreed within 0.05 eV on a centre and 1 point on a share nine times in ten, but another choice of orbitals often changes a share by 10 to 60% of itself, and typically moves a centre by 0.1 eV, or by 0.3 for an early metal's d and 0.7 for a metal's p."}, "notes": ["Our DFT code projects the states on free atoms' orbitals, made orthogonal by Löwdin's method, and our own script averages over energy, so counts and shares are approximate.", "A shell's centre is the mean energy of the middle 80% of its filled states, over all its element's atoms, and its marks are the means around their 10% and 90% points. Its count includes its share of the bonds, so a formally empty shell has one too.", "What a shell has below the lowest energy that is counted, as in the 2s bands of N, O and F, is left out, so its count can be short.", "Energies are from the Fermi level, and states are counted down to −12 eV, or −17 for In 5s. A shell may have gaps between its marks, so its centre is a mean and needn't be a level. Weight in a distant band can pull a mark far out, and the centre too.", "Densities of states are of both spins, and are converged to about 5%, except beside narrow peaks and in dips. Those at the Fermi level are averaged over about 0.1 eV, so beside a steep edge they take in its tail.", "The rest of the states lies in shells that aren't named, such as most elements' outer s, or in no orbital, as between the atoms. Most metals' empty p shells aren't projected on, so their neighbours' counts and shares take in part of that weight.", "These states are calculated without spin–orbit coupling, which would split In 5p."], "values": {"filled_shells": {"Zr 4d": {"electrons_per_atom": 2.7, "centre_eV": -3.18, "lower_mark_eV": -7.2, "upper_mark_eV": -0.7}, "In 5s": {"electrons_per_atom": 1.2, "centre_eV": -5.46, "lower_mark_eV": -8.0, "upper_mark_eV": -2.3}, "In 5p": {"electrons_per_atom": 2.2, "centre_eV": -2.5, "lower_mark_eV": -6.4, "upper_mark_eV": -0.9}, "C 2p": {"electrons_per_atom": 3.3, "centre_eV": -3.06, "lower_mark_eV": -4.5, "upper_mark_eV": -1.9}, "N 2p": {"electrons_per_atom": 4.1, "centre_eV": -5.31, "lower_mark_eV": -6.6, "upper_mark_eV": -3.8}}, "states_at_the_fermi_level_per_eV_per_atom": 0.25, "mean_states_per_eV_per_atom_in_ranges_from_the_fermi_level": {"−1.5 to 0 eV": 0.34, "−0.3 to 0 eV": 0.24, "0 to 0.3 eV": 0.31, "0 to 1.5 eV": 0.38}, "shares_at_the_fermi_level_percent": {"Zr 4d": 81, "In 5p": 7, "N 2p": 4, "C 2p": 3, "In 5s": 1, "the rest": 4}, "states_at_the_fermi_level_per_eV_per_atom_of_its_element": {"Zr 4d": 0.4, "In 5s": 0.021, "In 5p": 0.15, "C 2p": 0.036, "N 2p": 0.055}}, "structure": {"cell": {"a": 3.322, "c": 25.516}, "sites": [["Zr", "2c", 0, 0, 0.1546], ["Zr", "2c", 0, 0, 0.3506], ["Zr", "2d", "1/3", "2/3", 0.0513], ["Zr", "2d", "1/3", "2/3", 0.4477], ["In", "2d", "1/3", "2/3", 0.2536], ["C", "1a", 0, 0, 0], ["C", "2d", "1/3", "2/3", 0.8905], ["N", "1b", 0, 0, 0.5], ["N", "2d", "1/3", "2/3", 0.6017]], "relaxed_in": "r²SCAN", "starting_structure": "a calculated one from the Open Quantum Materials Database"}, "ground_state": {"method": "r²SCAN", "program": "our DFT code", "energy_above_hull_meV_per_atom": 31, "magnetic_order": "none"}, "notes_on_the_results": {"notes": ["Within 1.5 eV of the Fermi level the density of states, per eV and atom and averaged over about 0.1 eV, is highest (0.65) at −1.35 eV. It stays above half of that from −2.03 to −0.78 eV, which reaches beyond those 1.5 eV. Within 1.5 eV of the Fermi level it is lowest (0.22) at −0.10 eV."]}, "run_times": {"this_property": ["Our DFT code, r²SCAN single point with density of states (16 atoms, 432 k-points, 1,587-point k-mesh for the density of states): 29 s on 16 vCPUs (AMD EPYC)."]}}